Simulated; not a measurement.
{"formula": "Sc6MgCo2", "space_group": "Immm", "property": "magnetic moments under pressure", "method": {"name": "r²SCAN, from cells of slightly less and more volume with the shape and atoms relaxed, at 0 K", "program": "dft", "known_error": "In our tests of r²SCAN on three strongly magnetic metals, the net moment's fall with pressure was within 12% of the measured one in two of them, but three times too small in YFe₂, and in 29 crystals whose d ln m/d ln V was 1 or more, another meta-GGA found no magnetic order in half, and typically differed by a factor of two in the rest."}, "notes": ["The remaining notes are on the crystal's structure and ground state.", "r²SCAN puts the magnetic metals Cr, Fe and Co too low in energy beside many of their compounds, so one that has been made can seem unstable, most of all where that element is among its competing phases."], "caution": "The crystal's structure or ground state is in some doubt; see the notes after the results.", "values": {"log_moment_slope_with_log_volume": 24.6, "hydrostatic_bulk_modulus_GPa": 66.1}, "structure": {"cell": {"a": 8.718, "b": 9.149, "c": 9.239}, "sites": [["Sc", "8l", 0, 0.2144, 0.2354], ["Sc", "8m", 0.3095, 0, 0.3212], ["Sc", "8n", 0.2857, 0.1871, 0], ["Mg", "2a", 0, 0, 0], ["Mg", "2c", 0.5, 0.5, 0], ["Co", "4g", 0, 0.3404, 0], ["Co", "4j", 0.5, 0, 0.1183]], "relaxed_in": "r²SCAN", "starting_structure": "a calculated one from the Alexandria database"}, "ground_state": {"method": "r²SCAN", "program": "dft", "energy_above_hull_meV_per_atom": 76, "magnetic_order": "antiferromagnetic", "kind_of_order_is_decided_in_this_method": false}, "notes_on_the_results": {"notes": ["With 2% less and more volume (steps of 0.02 in ln V), and the shape and atoms relaxed, in the same magnetic order, the pressure changes by +1.38 and −1.26 GPa, which is a bulk modulus of 66.1 GPa. Each 1% of volume changes a by 0.36%, b by 0.39% and c by 0.26%.", "The integral of the spin density's size, which is 0.12 μB per atom, changes by −51.88% when squeezed and by +46.49% when stretched, so d ln m/d ln V is 24.59.", "The remaining notes are on the crystal's structure and ground state.", "The magnetic order is undecided, since the lowest states are too close to rank with confidence. DFT often gives a metal weak moments that the real one lacks, so this one's may not be real."]}, "run_times": {"this_property": ["r²SCAN relaxation in a fixed cell, 10 runs (36 atoms, 128 k-points, spin-polarised): from 3.9 min (1 step) to 13 min (5 steps) on 16 vCPUs (Intel Xeon), summing to 92 min."]}}